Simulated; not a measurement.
{"step": "Rh(CH3C(O)CHC(CH2)O)(CO)2* → Rh(CO)2* + CH3C(O)CHC(CH2)O*", "face": "Rh(100)", "about": "Part of a network of reactions for the thermal atomic layer deposition of Rh on itself. The slab was cut from the crystal at rev-vdW-DF2's lattice (a = 3.811 Å), and is 7.6 Å thick, with its lowest 60% of atoms held. In rev-vdW-DF2 its surface energy is 14% above that of the lowest face that was tried, (111). In rev-vdW-DF2's tests of this slab with Cl, CO and an adatom, a finer k-mesh than the energies' moved an energy of adsorption by up to 0.01 eV (0.6%), a wider cell (where the site was the same) by 0.007 eV (0.4%), and more held layers by 0.02 eV (1.1%), where the percentages are of those energies' mean size.", "method": "Plane-wave PAW DFT in our DFT code. rev-vdW-DF2 made the structures and vibrations, from starts that learned potentials proposed, and r²SCAN+rVV10, optB88-vdW and RPBE are single points on those structures. optB88-vdW is close kin to rev-vdW-DF2, so their agreement shows little, and RPBE has no dispersion, so it binds large fragments too weakly. A star marks what is adsorbed. Each fragment is alone in its cell on a clean face, where a film that grows is crowded and rough. Energies are electronic, with no zero-point energy unless they say so. The slab is Rh125, with its lowest 75 atoms held, in a cell of 1.82 nm² by 25 Å, with a dipole correction. Its k-mesh is 2×2 shifted for structures and 3×3 shifted for energies, which are extrapolated from a Gaussian smearing of 0.2 eV. Each energy had a search for lower electronic states. rev-vdW-DF2's also tested for a magnet, and the other methods have spin only where it found one. Wavenumbers are with the slab held still, so by the reduced mass the stretch of a bond to one of its atoms is too low, by up to about half where that atom is much the lighter. Reactants and products are each at their lowest found, and apart, from runs that aren't among those timed here. Atoms count as bonded within 1.22 times the sum of their covalent radii plus 0.1 Å, and hollows of different stacking aren't told apart.", "search": "The learned potential PET-MAD began 32 scans, and refined the lowest, which it also tried at 24 other places. Another learned potential climbed from 32 copies of the lowest tops. DFT tried 2 of the lowest paths, and a lower one may exist. Moves between sites and conformers are taken to be faster than the step. One calculator jumped between all these structures, which is the likely cause of any warning on its trajectory's energy.", "known_errors": ["Against 15 barriers of small molecules on Ru, Rh, Ir and NiAl, derived from measurements (three are those of functionals that match molecular beams, one of them RPBE), the mean absolute error was 0.41 eV (46% of the mean size) in rev-vdW-DF2, 0.50 (55%) in r²SCAN+rVV10, 0.35 (39%) in optB88-vdW and 0.16 (18%) in RPBE. On average rev-vdW-DF2 put the 7 from the gas 0.56 eV (77%) too low, the 5 splittings on the surface 0.29 eV (31%) too low and the 3 recombinations 0.28 eV (22%) too high. In rev-vdW-DF2, 29 differences between them of over 0.2 eV (0.87 on average) were 58% off, and 86% had the right sign. So rev-vdW-DF2 missed our pass mark (0.2 eV and 25%, with differences under 50% off and 85% right in sign). RPBE met it. Trends between faces are barely tested. No measured case had a halogen, a precursor or a large ligand, or was on Mo or a silicide.", "In all 26 whole reactions that were checked against tabulated enthalpies (of metal halides, carbonyls and RuO₄), all four methods put the way from the gaseous precursor to the film too far uphill, by a mean 1.6 to 1.9 eV a molecule (47% to 57% of the mean size). Their spread doesn't show this error, and how it's shared among the steps is unknown.", "A random 162 steps were searched again on PET-MAD alone, about three times as hard and from another seed. In rev-vdW-DF2 its top was over 0.1 eV lower (about 14% of a typical barrier) in 24, and that much higher in 11. Only 10 of the lower ones were converged saddles that lead to the products, and those were at most 0.5 eV lower.", "As a test of the program alone, VASP made r²SCAN+rVV10 single points on the same structures for 1099 steps of smaller fragments without spin. Its barriers differed from our DFT code's by a mean 0.004 eV (0.6% of their mean size), and by at most 0.03."], "outcome": "The top is a saddle that was converged on DFT's forces, with a negative curvature along its mode. DFT relaxations from its two sides gave the structures before and after it. Those could stop at 0.05 eV/Å, so either may be a shelf and no true minimum.", "top_above_the_reactants_eV": {"rev-vdW-DF2": 0.44, "r²SCAN+rVV10": 0.46, "optB88-vdW": 0.41, "RPBE": 0.38, "range": "0.08 eV, 19% of their mean size (0.05 eV without RPBE)"}, "reaction_energy_eV": {"rev-vdW-DF2": -0.14, "r²SCAN+rVV10": -0.13, "optB88-vdW": -0.14, "RPBE": -0.19, "range": "0.06 eV, 40% of their mean size (0.01 eV without RPBE)", "signs": "agree"}, "rates": {"about": "By transition-state theory, at kT/h over the highest in free energy of the top and the two sides, with no tunnelling, diffusion or count of equivalent paths. Where two fragments meet, a constant is per site, and is to be multiplied by both coverages. The adsorbate's atoms vibrate harmonically on a rigid slab, with imaginary modes and those under 50 cm⁻¹ raised to that, which understates the entropy of what is loosely bound.", "°C": [200, 300, 400], "forward": {"rev-vdW-DF2_zero_point_change_to_the_top_eV": -0.03, "rev-vdW-DF2_prefactor_over_the_top_at_300_°C_per_s": "1.3e+13", "log10_rate_constant_per_s": {"rev-vdW-DF2": [8.7, 9.5, 10.0], "r²SCAN+rVV10": [8.5, 9.3, 9.9], "optB88-vdW": [8.9, 9.7, 10.2], "RPBE": [9.3, 10.0, 10.5], "range": [0.8, 0.7, 0.6], "range_without_RPBE": [0.4, 0.4, 0.3]}}, "backward": {"rev-vdW-DF2_zero_point_change_to_the_top_eV": -0.03, "rev-vdW-DF2_prefactor_over_the_top_at_300_°C_per_s": "2.0e+13", "log10_rate_constant_per_s": {"rev-vdW-DF2": [7.3, 8.4, 9.2], "r²SCAN+rVV10": [7.3, 8.4, 9.1], "optB88-vdW": [7.6, 8.6, 9.4], "RPBE": [7.5, 8.6, 9.3], "range": [0.3, 0.2, 0.3], "range_without_RPBE": [0.3, 0.2, 0.3]}}}, "in_rev-vdW-DF2": {"apart": {"Rh(CH3C(O)CHC(CH2)O)(CO)2*": "Rh to 4 Rh; C to 1 Rh (×6); O to 1 Rh (×2)", "Rh(CO)2*": "Rh to 4 Rh; C to 1 Rh (×2)", "CH3C(O)CHC(CH2)O*": "C to 1 Rh (×3); O to 2 Rh (×2)"}, "along_the_path": {"before": {"eV_against_the_top_on_the_structures_mesh": -0.09, "parting_Rh1–O6_Å": 2.22, "bonded": "Rh to 4 Rh; C to 1 Rh (×5); O to 1 Rh (×2); C to 2 Rh"}, "top": {"eV_against_the_top_on_the_structures_mesh": 0.0, "parting_Rh1–O6_Å": 2.69, "bonded": "Rh to 4 Rh; C to 1 Rh (×6); O to 1 Rh; O to 2 Rh"}, "after": {"eV_against_the_top_on_the_structures_mesh": -0.09, "parting_Rh1–O6_Å": 3.26, "bonded": "Rh to 4 Rh; C to 1 Rh (×5); O to 2 Rh (×2)"}}, "at_the_top": {"bonds_to_the_slab_Å": {"Rh1–Rh(s)": [2.64, 2.72, 2.76, 2.76], "C2–Rh(s)": [2.14], "C5–Rh(s)": [2.45], "O6–Rh(s)": [2.12], "C7–Rh(s)": [2.15], "C9–Rh(s)": [2.42], "O14–Rh(s)": [2.11, 2.26], "C15–Rh(s)": [1.94], "C17–Rh(s)": [1.93]}, "own_bonds_Å": {"C2–C5": 1.44, "C5–O6": 1.33, "C5–C7": 1.47, "C7–C9": 1.44, "C9–C10": 1.51, "C9–O14": 1.33, "Rh1–C15": 2.0, "C15–O16": 1.18, "Rh1–C17": 2.04, "C17–O18": 1.18}, "bader_charge_e": -1.03, "bader_charges_e": {"Rh1": 0.29, "C2": -0.11, "C5": 0.62, "O6": -1.05, "C7": -0.1, "C9": 0.6, "C10": 0.01, "O14": -1.02, "C15": 0.81, "O16": -1.07, "C17": 0.82, "O18": -1.08}, "work_function_eV": {"clean": 5.37, "with_it": 5.1}, "d_band_centre_of_the_bonded_atoms_when_clean_eV": -1.69, "largest_move_of_a_slab_atom_Å": 0.16, "wavenumbers_cm-1": "25i 39 60 70 79 85 140 142 147 185 196 197 211 226 268 338 348 364 369 382 386 391 396 399 436 475 509 598 625 702 800 847 883 899 955 976 994 1132 1214 1273 1282 1345 1389 1401 1414 1423 1780 1797 2842 2936 3016 3039 3048 3104", "structure_Å": "Rh1 0.00 0.00 1.96; C2 1.13 3.81 2.23; H3 0.20 3.34 2.53; H4 1.31 4.80 2.67; C5 2.27 2.95 2.07; O6 2.13 1.64 1.92; C7 3.61 3.55 2.18; H8 3.61 4.51 2.71; C9 4.91 2.95 2.08; C10 6.06 3.59 2.83; H11 5.88 4.65 3.03; H12 7.02 3.46 2.30; H13 6.17 3.05 3.79; O14 5.13 1.70 1.68; C15 -1.13 -1.65 2.04; O16 -1.36 -2.23 3.04; C17 -1.54 1.33 2.06; O18 -2.00 1.73 3.07; Rh(s) -1.45 -1.48 0.13; Rh(s) -1.50 1.34 0.13; Rh(s) 1.30 -1.45 -0.01; Rh(s) 1.28 1.26 0.02; Rh(s) 1.24 4.00 0.10; Rh(s) 3.99 4.01 0.11; Rh(s) 6.67 1.27 0.08; Rh(s) 3.95 1.18 0.02"}}, "notes": ["Whatever has over nine atoms other than H is in a wider cell than the rest. Each energy is taken against its own cell's clean slab."], "run_times": ["a search for a fragment's poses with the learned potential PET-MAD (143 atoms): 1,353 s on 16 vCPUs (AMD EPYC).", "a search for a step's saddles with the learned potential PET-MAD (143 atoms): 3,615 s on 16 vCPUs (Intel Xeon).", "rev-vdW-DF2 search for a saddle and its ends in our DFT code, with the learned potential PET-MAD choosing the steps (143 atoms): 2,083 s on 16 vCPUs (AMD EPYC).", "rev-vdW-DF2 relaxation of a slab in our DFT code (125 atoms): 209 s on 16 vCPUs (Intel Xeon).", "a run of our DFT code that needed more memory, 2 runs (125 to 143 atoms): 912 to 976 s each on 16 vCPUs (Intel Xeon).", "rev-vdW-DF2 single point on a slab in our DFT code, with a search for lower electronic states, 2 runs (125 to 143 atoms): 470 to 1,073 s each on 32 vCPUs (AMD EPYC, Intel Xeon).", "r²SCAN+rVV10 single point on a slab in our DFT code, with a search for lower electronic states, 2 runs (125 to 143 atoms): 561 to 1,166 s each on 16 vCPUs (Intel Xeon).", "optB88-vdW single point on a slab in our DFT code, with a search for lower electronic states, 2 runs (125 to 143 atoms): 151 to 569 s each on 16 vCPUs (AMD EPYC, Intel Xeon).", "RPBE single point on a slab in our DFT code, with a search for lower electronic states, 2 runs (125 to 143 atoms): 181 to 285 s each on 16 vCPUs (Intel Xeon).", "rev-vdW-DF2 single point on a slab in our DFT code, with a search for lower electronic states (125 atoms): 210 s on 16 vCPUs (Intel Xeon).", "searches for saddles and their ends with a learned potential, and not DFT (143 atoms): 48 s on one shared H100.", "rev-vdW-DF2 force constants of an adsorbate by finite differences in our DFT code, 3 runs (143 atoms): 1,645 to 5,169 s each on 16 vCPUs (AMD EPYC, Intel Xeon)."]}